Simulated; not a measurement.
{"molecule": "ZnMe(StBu)", "what": "The cross section and rate for the ionisation of (tert-butanethiolato)(methyl)zinc by electrons, with its polarisability, in the gas", "formula": "C5H12SZn", "ligands": {"Me": "methyl", "StBu": "tert-butanethiolato"}, "about": "Each species is calculated as one molecule in vacuum, in its lowest form found. Molecules are chosen to fill series, and some have never been made.", "series": ["The ions of ZnMeX, in the gas"], "method": {"structure": "The lowest form found of the neutral, a singlet, from starts that the learned potential OrbMol-v2 proposed. It was relaxed in ωB97X-D3(BJ), in PySCF.", "cross_section": "The binary-encounter-Bethe (BEB) model of Kim and Rudd (Phys. Rev. A 50, 3954), a formula with no fitted constant, on the binding and kinetic energies of Hartree–Fock orbitals from PySCF 2.15.1. Those are in def2-TZVP. The level with the largest share (96%) of the orbital that ωB97X-D3(BJ)'s ion lacks is moved to ωB97M-V's vertical ionisation energy, as is any that lies above that, and the others keep Hartree–Fock's energies, which are often too deep. The rates depend strongly on those levels, so they're rougher than the peak. It's the total over all the ions that a collision gives, but leaves out excitation followed by autoionisation. Orbitals of like energies are listed together. Atoms beyond Ne have that basis uncontracted, and SBKJC core potentials, after Huo and Kim (Chem. Phys. Lett. 319, 576). Ionisation from those cores is left out.", "on_G₀W₀'s_levels": "The same sum, on ωB97X-D3(BJ)'s orbitals in that basis, with their binding energies from PySCF's G₀W₀ (density-fitted, by analytic continuation), and with no level moved. Each estimates a band of the photoelectron spectrum, without spin–orbit coupling, though beyond about 20 eV a real band often breaks up into satellites. Levels that DFT puts deeper than 40 eV only keep DFT's energies, and are marked so. A level's make-up is Löwdin's, in the free atoms' orbitals.", "dipole_and_polarisability": "ωB97M-V without its VV10 term, in PySCF, with all electrons in x2c-TZVPPall and diffuse functions. The polarisability is the electronic part alone, from the dipole in small static fields."}, "checks_against_measurements": ["On 13 measured peak cross sections of main-group molecules (etchants, CO2 and halides of Si, Ga, Ge and Sn), BEB on Hartree–Fock's levels is off by a mean of 1.54 Å² (20.6%), and it misses the limits that were set beforehand (20% in values, 50% in their differences, and 85% of those with the right sign). Its mean signed error is -9.8%, and its largest is 3.71 Å². Its differences between related molecules are 38% off, and 10 of the 11 that are clearly not zero have the right sign. On those 13, BEB on G₀W₀'s levels is off by 22.7%, and misses the limits too. On 7 more (alcohols, oxides of nitrogen and C2H2), which are too few to judge, the two are off by 12.5% and 20.6%, or 16.1% and 19.5% with a rough value for SiMe4.", "The rates, and the cross sections away from the peak, aren't checked.", "On 240 measured photoelectron bands up to 20 eV, of 50 small closed-shell molecules with no metal (matched in order), G₀W₀ is off by a mean of 0.24 eV (1.6%) and at most 1.0 eV, which passes the limit of 3% that was set beforehand. On 58 measured first bands of closed shells, many with heavy atoms, G₀W₀ is off by a mean of 0.15 eV (1.3%) and at most 0.5 eV, which passes the limit of 3% that was set beforehand. Radicals' aren't checked.", "On 16 measured polarisabilities (of hydrides, halides, three metallocenes and OsO4), ωB97M-V is off by a mean of 0.31 Å³ (3.6%), which passes the limit of 6% that was set beforehand, as do its trends. It had no case like this one, so this counts as unchecked."], "vertical_ionisation_energy_eV": {"ωB97M-V": 8.45, "PBE0-D3(BJ)": 8.31, "r²SCAN-D4": 8.29, "B2GP-PLYP-D3(BJ)": 8.4}, "Hartree–Fock_orbitals_[binding_eV,kinetic_eV,electrons]": [[9.1, 22.5, 2, "moved to the ionisation energy"], [9.9, 25.9, 2], [11.3, 29.2, 2], [12.0, 30.7, 2], [13.1, 33.4, 4], [14.1, 28.5, 2], [14.4, 28.4, 4], [14.9, 26.5, 4], [16.5, 26.2, 6], [19.7, 48.1, 2], [21.3, 246.8, 2], [21.8, 299.3, 8], [24.5, 24.3, 2], [25.0, 50.2, 2], [25.5, 34.8, 4], [30.2, 32.3, 2], [106.3, 151.2, 6], [158.6, 79.2, 2], [305.5, 435.9, 10]], "BEB_cross_section_Å²": {"10 eV": 0.395, "12 eV": 1.26, "15 eV": 3.21, "20 eV": 7.63, "30 eV": 13.9, "50 eV": 19.0, "70 eV": 20.0, "100 eV": 19.4, "200 eV": 15.5, "500 eV": 9.25, "1000 eV": 5.69}, "its_peak": {"eV": 72, "Å²": 20.1}, "BEB_rate_coefficient_for_Maxwellian_electrons_m³_per_s": {"kT = 2 eV": {"value": 6.9e-16, "with_the_methods'_highest_and_lowest_ionisation_energies": [6.9e-16, 7.3e-16]}, "kT = 3 eV": {"value": 4.8e-15, "with_the_methods'_highest_and_lowest_ionisation_energies": [4.8e-15, 5e-15]}, "kT = 5 eV": {"value": 2.9e-14, "with_the_methods'_highest_and_lowest_ionisation_energies": [2.9e-14, 2.9e-14]}, "kT = 10 eV": {"value": 1.4e-13, "with_the_methods'_highest_and_lowest_ionisation_energies": [1.4e-13, 1.4e-13]}}, "on_G₀W₀'s_levels": {"G₀W₀_levels_[binding_eV,kinetic_eV,electrons,make-up]": [[8.6, 25.2, 2, "91% S 3p"], [9.5, 27.2, 2, "59% S 3p, 33% C 2p"], [10.8, 32.2, 2, "44% C 2p, 33% S 3p"], [11.5, 37.3, 2, "40% C 2p, 24% Zn 4s"], [12.2, 34.2, 4, "70% C 2p, 26% H 1s"], [13.3, 29.4, 2, "57% C 2p, 42% H 1s"], [13.7, 36.7, 4, "56% C 2p, 38% H 1s"], [14.0, 27.7, 4, "60% C 2p, 35% H 1s"], [15.3, 27.3, 2, "68% C 2p, 25% H 1s"], [15.3, 45.2, 2, "47% C 2p, 23% H 1s"], [15.4, 31.4, 2, "64% C 2p, 25% H 1s"], [16.7, 241.9, 2, "78% Zn 3d"], [16.9, 291.3, 8, "96% Zn 3d"], [17.9, 57.0, 2, "29% C 2p, 23% C 2s"], [21.5, 29.8, 2, "41% C 2s, 32% H 1s"], [21.5, 30.7, 2, "36% S 3s, 22% C 2s"], [22.5, 35.4, 4, "48% C 2s, 32% H 1s"], [25.8, 32.4, 2, "61% C 2s"], [90.6, 150.6, 6, "100% Zn 3p", "DFT's"], [137.9, 78.8, 2, "99% Zn 3s", "DFT's"], [279.6, 435.5, 10, "99% C 1s", "DFT's"]], "BEB_cross_section_Å²": {"10 eV": 0.389, "12 eV": 1.34, "15 eV": 3.75, "20 eV": 8.66, "30 eV": 15.6, "50 eV": 21.0, "70 eV": 22.0, "100 eV": 21.3, "200 eV": 17.1, "500 eV": 10.3, "1000 eV": 6.33}, "its_peak": {"eV": 72, "Å²": 22.0}, "BEB_rate_coefficient_for_Maxwellian_electrons_m³_per_s": {"kT = 2 eV": 7.4e-16, "kT = 3 eV": 5.3e-15, "kT = 5 eV": 3.2e-14, "kT = 10 eV": 1.6e-13}, "agreement": "Its first level, at 8.62 eV, is 2% above ωB97M-V's vertical ionisation energy. Its peak is 10% above that on Hartree–Fock's levels, and its rate at kT = 3 eV is 11% above theirs."}, "in_ωB97M-V": {"dipole_moment_D": 1.62, "mean_polarisability_Å³": 16.6}, "atoms_in_ωB97X-D3(BJ)_Å": "Zn 0.000 0.000 0.000; C 1.700 -0.924 0.118; H 2.509 -0.329 -0.335; H 1.969 -1.118 1.169; H 1.660 -1.895 -0.402; C -3.179 2.717 1.558; C -1.876 1.912 1.493; C -1.831 0.902 2.645; C -0.674 2.859 1.569; S -1.898 1.032 -0.128; H -4.054 2.052 1.491; H -3.236 3.273 2.508; H -3.234 3.439 0.729; H -1.894 1.422 3.617; H -0.890 0.326 2.638; H -2.665 0.189 2.575; H -0.672 3.559 0.721; H -0.701 3.441 2.506; H 0.279 2.302 1.553", "run_times": ["ωB97X-D3(BJ) relaxations of a neutral species, with its vibrations, and its single points in four functionals and with spin–orbit coupling, and its ions at that structure, its Hartree–Fock orbitals and its dipole in small fields, in PySCF (19 atoms): 670 s on 8 vCPUs (Intel Xeon).", "ωB97X-D3(BJ) single points of a neutral and its cation, with the neutral's Hartree–Fock orbitals and G0W0 levels, in PySCF (19 atoms): 148 s on 8 vCPUs (AMD EPYC)."]}